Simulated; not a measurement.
{"formula": "Cu3SiO4", "space_group": "I-42m", "property": "quasiparticle band gap", "method": {"name": "G₀W₀ from r²SCAN+U, without phonons or spin–orbit coupling", "program": "VASP 6.6.1", "known_error": "We have no test of this start against measurement, and in our tests on 16 magnetic insulators of 3d metals, G₀W₀ from r²SCAN missed the measured gap, mostly an optical one, by 0.35 eV on average and by 1.1 at worst, and was usually too narrow, but in one more, which r²SCAN leaves nearly without a gap, it was 2.3 eV too narrow."}, "notes": ["The remaining notes are on the crystal's structure and ground state.", "r²SCAN binds monovalent Cu in oxides too weakly against divalent Cu and the metal, by about 0.1 eV for each Cu atom in our test against measurement. So it makes Cu₂O unstable against CuO and Cu, though the real one is stable.", "Without a U, r²SCAN can turn an insulating oxide or halide with moments into a metal.", "r²SCAN can give a metal moments that are too large, or that the real one lacks, and can choose the wrong order."], "caution": "The crystal's structure or ground state is in some doubt; see the notes after the results.", "values": {"band_gap_eV": null}, "structure": {"cell": {"a": 4.44, "c": 8.912}, "sites": [["Cu", "2a", 0, 0, 0], ["Cu", "4d", 0, 0.5, 0.25], ["Si", "2b", 0, 0, 0.5], ["O", "8i", 0.2137, 0.2137, 0.3947]], "relaxed_in": "r²SCAN", "starting_structure": "a calculated one from the Open Quantum Materials Database"}, "ground_state": {"method": "r²SCAN", "program": "our DFT code", "energy_above_hull_meV_per_atom": 144, "band_gap_eV": 0.0, "magnetic_order": "ferromagnetic", "kind_of_order_is_decided_in_this_method": false}, "notes_on_the_results": {"notes": ["G₀W₀ gives no result, since VASP's run in r²SCAN+U ended with no gap, and so would screen the crystal as a metal.", "The remaining notes are on the crystal's structure and ground state.", "The magnetic order is undecided, since the lowest states are too close to rank with confidence.", "The Cu ions lie on a symmetry axis and, by a rough count from the net moment, may have their d level partly filled, and no run started from a Jahn–Teller distortion that alternates from ion to ion. So r²SCAN could have missed a gap that needs such a distortion, or an order of the orbitals or charges."]}, "run_times": {"this_property": ["VASP, ground state for G₀W₀, unfinished (8 atoms, 16 k-points): 1.7 min on 16 vCPUs (AMD EPYC)."]}}